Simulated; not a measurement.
{"formula": "CsAuBr3", "space_group": "I4/mmm", "property": "infrared spectrum", "method": {"name": "r²SCAN+rVV10, from the harmonic vibrations at Γ and the Born charges, with the response to a field in r²SCAN", "program": "dft", "known_error": "In our tests of r²SCAN on 200 measured infrared and Raman lines of 41 crystals, half of the frequencies were within 1.6% and nine in ten within 7%, soft ones worst, but no intensity was compared with a measurement."}, "notes": ["By symmetry, the optical modes are 2A1g + 2B1g + B2g + 3Eg, seen in Raman spectra alone; 4A2u + 5Eu, seen in infrared spectra alone; and A2g + B1u, seen in neither.", "Only a few kinds of bond are examined in naming a mode's motion, so it may also stretch others.", "The lines are at their harmonic, transverse frequencies. Stability away from Γ wasn't calculated. Intensities are areas, averaged over directions and for a mole of the formula as it's written. A relative one has the largest as 100, and is null where symmetry forbids the line. Brackets give the direction of the field that is absorbed. Only the main shares of the kinetic energy are given.", "The values leave out spin–orbit coupling."], "caution": "Some of these results are doubtful; see the notes after them.", "values": {"infrared_active_lines": 9, "strongest_line_cm-1": 59, "its_intensity_km_per_mol": 52.3, "total_intensity_km_per_mol": 199, "highest_polar_longitudinal_frequency_cm-1": 240, "lines": [{"frequency_cm-1": 37, "symmetry": "Eg", "relative_intensity": null, "raman_active": true, "kinetic_energy": "Br 69%, Cs 31%"}, {"frequency_cm-1": 37, "symmetry": "A2g", "relative_intensity": null, "raman_active": false, "kinetic_energy": "Br 100%"}, {"frequency_cm-1": 40, "symmetry": "B1g", "relative_intensity": null, "raman_active": true, "kinetic_energy": "Cs 98%"}, {"frequency_cm-1": 41, "symmetry": "Eg", "relative_intensity": null, "raman_active": true, "kinetic_energy": "Cs 54%, Br 46%"}, {"frequency_cm-1": 42, "symmetry": "A2u (∥ c)", "relative_intensity": 25, "raman_active": false, "kinetic_energy": "Cs 71%, Au 19%"}, {"frequency_cm-1": 44, "symmetry": "Eu (⊥ c)", "relative_intensity": 48, "raman_active": false, "kinetic_energy": "Cs 71%, Au 21%"}, {"frequency_cm-1": 59, "symmetry": "Eu (⊥ c)", "relative_intensity": 100, "raman_active": false, "kinetic_energy": "Br 55%, Au 45%"}, {"frequency_cm-1": 67, "symmetry": "B1u", "relative_intensity": null, "raman_active": false, "kinetic_energy": "Br 100%"}, {"frequency_cm-1": 69, "symmetry": "A2u (∥ c)", "relative_intensity": 2, "raman_active": false, "kinetic_energy": "Au 56%, Br 40%"}, {"frequency_cm-1": 72, "symmetry": "Eg", "relative_intensity": null, "raman_active": true, "kinetic_energy": "Br 85%, Cs 15%"}, {"frequency_cm-1": 82, "symmetry": "Eu (⊥ c)", "relative_intensity": 17, "raman_active": false, "kinetic_energy": "Br 64%, Au 32%"}, {"frequency_cm-1": 92, "symmetry": "A2u (∥ c)", "relative_intensity": 18, "raman_active": false, "kinetic_energy": "Au 50%, Br 48%"}, {"frequency_cm-1": 98, "symmetry": "B1g", "relative_intensity": null, "raman_active": true, "kinetic_energy": "Br 98%"}, {"frequency_cm-1": 107, "symmetry": "Eu (⊥ c)", "relative_intensity": 22, "raman_active": false, "kinetic_energy": "Br 71%, Au 28%"}, {"frequency_cm-1": 135, "symmetry": "B2g", "relative_intensity": null, "raman_active": true, "kinetic_energy": "Br 100%", "motion": "stretches Au–Br"}, {"frequency_cm-1": 164, "symmetry": "A1g", "relative_intensity": null, "raman_active": true, "kinetic_energy": "Br 100%", "motion": "stretches Au–Br"}, {"frequency_cm-1": 201, "symmetry": "A1g", "relative_intensity": null, "raman_active": true, "kinetic_energy": "Br 100%", "motion": "stretches Au–Br"}, {"frequency_cm-1": 225, "symmetry": "Eu (⊥ c)", "relative_intensity": 82, "raman_active": false, "kinetic_energy": "Br 60%, Au 40%", "motion": "stretches Au–Br"}, {"frequency_cm-1": 235, "symmetry": "A2u (∥ c)", "relative_intensity": 66, "raman_active": false, "kinetic_energy": "Br 60%, Au 40%", "motion": "stretches Au–Br"}]}, "structure": {"cell": {"a": 7.677, "c": 11.26}, "sites": [["Cs", "4d", 0, 0.5, 0.25], ["Au", "2a", 0, 0, 0], ["Au", "2b", 0, 0, 0.5], ["Br", "4e", 0, 0, 0.2174], ["Br", "8h", 0.2704, 0.2704, 0]], "relaxed_in": "r²SCAN+rVV10", "starting_structure": "a calculated one from the Materials Project"}, "ground_state": {"method": "r²SCAN+rVV10", "program": "dft", "energy_above_hull_meV_per_atom": 0, "magnetic_order": "none"}, "notes_on_the_results": {"notes": ["The second strongest line, at 225 cm⁻¹, is 82% as strong as the strongest, so a small error could make them change places.", "The Born charges, as means over directions and each element's atoms, are 1.37 for Cs, 0.70 for Au and −0.69 for Br. A line's dipole needn't follow from the mean Born charges, since their principal values run from −2.15 to 3.00 for Au and from −1.50 to 0.10 for Br.", "The remaining notes are on the crystal's structure and ground state.", "In r²SCAN+rVV10, a gap as narrow as this crystal's is often half the real one, or less."]}, "run_times": {"this_property": ["r²SCAN+rVV10 finite-difference Γ-point phonons with their ground state (10 atoms, 5×5×5 k-mesh): 59 s on 16 vCPUs (AMD EPYC).", "r²SCAN DFPT permittivity and Born charges with their ground state (10 atoms, 5×5×5 k-mesh, 14×14×14 k-mesh for the density and further k-points of its own for the field's response): 69 s on 16 vCPUs (AMD EPYC).", "Together these used 34 vCPU-minutes."]}}